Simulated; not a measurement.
{"film": "amorphous In–Ga–Zn oxide (In:Ga:Zn = 2:3:1)", "defect": "an oxygen vacancy", "series": "Oxygen vacancies in amorphous In–Ga–Zn oxide (In:Ga:Zn = 2:3:1), from site to site", "method": "Plane-wave PAW DFT in our DFT code, at the one k-point (¼, ¼, ¼) and at the film's own fixed lattice. r²SCAN found the structures, with the middle of a smooth cutoff at 330 eV in the searches and then at 540 eV. HSE06, DD-PBE0 and HISS are single points at those structures, at 510 eV. DD-PBE0 has 1/ε∞ = 0.282 of exact exchange, by the film's calculated ε∞, and HISS is a double range-separated hybrid. An even number of electrons was relaxed without spin, and then tested for a lower magnetic state in r²SCAN, but in the hybrids only at saddles with a narrow gap. \"HSE06, relaxed\" is no single point, but has each structure converged again in HSE06. At each charge DFT relaxed starting structures about the site, and for a full shell that stayed there a learned potential proposed more. The lowest form at the site was taken, which needn't be the lowest in the cell. Where hops were searched, it then settled, step by step, into any lower minimum that it reaches with its electrons kept, either over less than 0.2 eV or, if that minimum is no hop away, by a way no higher than its lowest hop. Values are for the settled form unless they say otherwise. A vacancy lies at that O site of the perfect film which is left over when all O are matched to those by the least movement, so it can move while trapped electrons stay on some of the same metals. An ionised one often settles at another site, and its main level then includes that move. Annealing, which wasn't done, would let an ionised one find lower sites and the glass close up further about it, and so raise its levels. A formation energy has the Fermi level at the conduction edge, counts O from ½O₂ and H from ½H₂ at rest, and has Kumagai and Oba's correction for a charge's images. A level (q/q′) is the Fermi level at which those charges tie. Levels are counted from the same method's conduction edge in the perfect cell, with its atoms at rest, so a negative one is in the gap and a positive one in the band. That edge is at Γ, from a 2×2×2 mesh. Electrons that spread over more than a quarter of the atoms are the band's, and give no value. Atoms' shares and charges, lengths and harmonic wavenumbers are r²SCAN's. A free energy adds the ideal gas and three modes for each atom that comes or goes, and no other change in the film's vibrations or edges. To see whether the glass itself had relaxed, each full shell's form was undone, with any missing O put back in the best of up to 25 holes. A form one hop away wasn't, and may include such a gain. It's the end of one of the lowest few hops, and others may end lower. In, Ga and Zn count as bonded to O within 2.65, 2.35 and 2.5 Å, and to H within 2.45, 2.2 and 2.25. A bond to O is broken or made if it passes that by 0.15 Å on both sides. Coordinates are in Å from the O, the vacant site, the H or the middle of two H.", "film's_making": "The film is modelled by 8 cubic, periodic and stoichiometric cells of 174 atoms, with no surface and no hydrogen of their own. A learned potential cooled each from a melt, at 10 K/ps from 1,900 to 700 K, at no pressure. r²SCAN relaxed the cells to zero pressure, though a cube keeps a shear stress of about 1 GPa, and aged them: it put a vacancy (neutral, and +2) or a proton at each O, or a hydride beside each metal atom, relaxed, undid that and relaxed again, and kept any form that was over 0.04 eV lower with no O–O or metal–metal bond. A wider search can still find lower ones. A sputtered or ALD film isn't made so, and its structure may differ.", "known_errors": "At 34 sites r²SCAN's search was repeated with twice the effort and another seed. Of their 60 forms, 49 kept their energy within 0.05 eV. Seven came out lower, by up to 0.4 eV (about 30% of r²SCAN's gap), and four higher, by up to 0.75. Forms in five compositions were relaxed again in cells eight times as large, in r²SCAN at the lower cutoff and with no new search. Some bare vacancies then gave their electrons to the band, and fell by 0.4 to 1.5 eV (30% of r²SCAN's gap or more), so the small cell can hold forms that a film wouldn't. They were all three neutral ones whose filled level lay within 0.3 eV of the conduction edge, three of 13 from there to 0.7, and seven of nine at +1 within 0.6, but none of 13 deeper forms. With electrons kept at the defect, 39 levels moved by 0.05 eV (root mean square; 4% of that gap), and 81 formation energies by 0.06, but 20 others, in which more than five atoms move over 0.5 Å, by 0.18 (15%). At the same structures, 16 r²SCAN levels differed in VASP by 0.04 eV, and 40 formation energies by 0.07 (root mean squares; 3 and 5% of the gap). From each method's conduction edge, 29 levels lay on average 0.57 eV higher in r²SCAN than in the RPA with G₀W₀'s edge, and 0.40 higher in HSE06 (19 and 14% of G₀W₀'s gap). DD-PBE0's and HISS's differed from the RPA's by 2 and 5% of it (root mean squares), though their gaps are 17% wider. Where the ionised vacancy barely stays at its site, how far it settles depends on the search. ", "lab_check": "We found no measured thermodynamic level or formation energy of this defect in an amorphous film, so those and their trends with composition are unchecked. In crystalline ZnO, each method makes the vacancy deep, with no stable +1 charge, as is observed. Its filled level's depth there was 32% (1.0 eV) less than its absorption peak's energy in HSE06, which misses our bar of 0.8 eV, and 9 to 11% less in DD-PBE0 and HISS. With no bar set, 53 neutral vacancies' filled levels in amorphous InGaZnO₄ were compared with the mean optical depths of states in two sorts of transistor, which were put down to vacancies only by comparison with DFT. On average HSE06's were 17 and 31% too shallow, DD-PBE0's 36 and 13% too deep, and HISS's within 15%. HSE06's gap of amorphous InGaZnO₄ is 21% under measured ones, and DD-PBE0's and HISS's are 8 to 9% over.", "cell": {"atoms": "In24 Ga36 Zn12 O102", "side_Å": 12.92, "film's_density_g/cm³": 5.81}, "site": "cell 8, site 119 (InGaZn), an O that was chosen at random, apart from its cell's others", "that_O_in_the_perfect_film": {"its_metals_(and_how_many_O_each_has)": "Ga at 1.84 Å (5 O), Zn at 1.97 Å (4 O), In at 2.06 Å (5 O)", "Bader_charge_e": -1.3, "electron's_potential_energy_over_the_mean_at_O_eV": -0.14, "atoms_within_3.5_Å_xyz": "O 0.00 0.00 0.00; Ga -0.22 0.08 1.83; Zn -1.32 -1.24 -0.77; In 0.87 1.12 -1.49; O 1.36 -0.81 2.32; O -2.17 0.29 -1.82; O -1.61 -1.25 2.01; O -2.14 1.32 1.49; In -2.52 1.87 -0.49; O -0.76 2.76 -1.39; O -0.56 -2.09 -2.35; O 2.15 -2.33 -0.89; In 1.80 -2.51 1.22; O -0.05 -3.32 0.68; O 1.83 2.80 -0.58; O -0.01 1.54 3.04; O 0.16 0.70 -3.39"}, "cell's_gap_eV": {"r²SCAN": 1.4, "HSE06": 2.5, "DD-PBE0": 3.52, "HISS": 3.47, "HSE06, relaxed": 2.58}, "calculated_static_permittivity_in_the_correction": 12.9, "charges": [{"charge": "+2", "starting_structures": "30, of which 13 went to another place or bonding", "has_settled_at_another_O_site": {"its_metals_(and_how_many_O_each_has)": "Ga at 1.98 Å (5 O), Zn at 2.04 Å (4 O), In at 2.09 Å (5 O), In at 2.21 Å (6 O)", "Bader_charge_e": -1.3, "electron's_potential_energy_over_the_mean_at_O_eV": 0.32}, "from_the_chosen_site_Å": 2.85, "film's_change": {"furthest_move": "O by 2.44 Å", "move_over_0.5_Å": "7 O, 1 In, 1 Zn and 1 Ga", "bonds_broken": "2 In–O and 4 Ga–O", "bonds_made": "2 In–O, 3 Ga–O and 4 Zn–O"}, "atoms_within_3.5_Å_xyz": "In -0.01 1.43 1.49; O -1.70 0.32 1.32; Ga 0.62 -0.11 -2.16; In -2.06 -1.02 -0.24; O -0.68 -1.35 -1.88; O 1.72 -0.10 1.71; O -0.24 1.59 -1.96; Zn 0.92 -1.98 1.38; O 2.29 0.36 -1.58; O -0.86 -2.57 0.75; O 1.47 2.39 0.39; O 1.55 -2.36 -0.43; In 3.08 0.74 0.33; Ga 0.85 2.93 -1.29; O -2.74 0.08 -2.00", "formation_energy_eV": {"r²SCAN": 2.71, "HSE06": 2.93, "DD-PBE0": 3.84, "HISS": 4.0, "HSE06, relaxed": 3.02}, "of_which_the_images'_correction_in_r²SCAN_eV": 0.31, "a_lower_form_one_hop_away": {"hop": "the vacancy moves", "barrier_in_r²SCAN_eV": 0.24, "formation_energy_eV": {"r²SCAN": 1.92, "HSE06": 2.22, "DD-PBE0": 3.12, "HISS": 3.3, "HSE06, relaxed": 2.34}}, "formation_energy_at_the_chosen_site,_before_it_settles_eV": {"r²SCAN": 4.23, "HSE06": 4.42, "DD-PBE0": 5.3, "HISS": 5.47, "HSE06, relaxed": 4.51}}, {"charge": "+1", "starting_structures": "4, of which 1 gave electrons to the conduction band", "trapped_electrons": {"of_the_highest_filled_level": "In with 4 O has 40% (and gains 0.52 e)"}, "film's_change": {"furthest_move": "O by 2.30 Å", "move_over_0.5_Å": "11 O, 2 In, 4 Ga and 1 Zn", "bonds_broken": "5 In–O, 5 Ga–O and 3 Zn–O", "bonds_made": "3 In–O, 6 Ga–O and 4 Zn–O"}, "trapped_electrons'_Kohn–Sham_level_eV": {"r²SCAN": -0.69, "HSE06": -1.22, "DD-PBE0": -2.11, "HISS": -1.77, "HSE06, relaxed": -1.26}, "formation_energy_eV": {"r²SCAN": 3.96, "HSE06": 3.99, "DD-PBE0": 4.46, "HISS": 4.7, "HSE06, relaxed": 4.05}, "of_which_the_images'_correction_in_r²SCAN_eV": 0.08}, {"charge": "0", "starting_structures": "29, of which 1 gave electrons to the conduction band", "trapped_electrons": {"in_a_bond_whose_level_is_mixed_with_r²SCAN's_highest_valence_state,_or_lies_under_it": "In with 4 O (and gains 0.57 e), Ga with 3 O (and gains 0.64 e)", "closest_of_those_metals": "In–Ga at 2.75 Å, against 3.64 in the perfect film"}, "film's_change": {"furthest_move": "Ga by 1.44 Å", "move_over_0.5_Å": "2 Ga, 1 Zn and 2 O", "bonds_broken": "2 Ga–O and 1 Zn–O", "bonds_made": "1 Ga–O and 2 Zn–O"}, "atoms_within_3.5_Å_xyz": "In 0.85 1.02 -1.21; Ga 1.03 0.76 1.52; Zn -1.64 -1.36 -0.46; O -2.16 0.21 -1.61; O 1.31 -0.92 2.20; O -1.87 -1.43 1.52; O -0.67 -2.10 -2.03; O -2.38 1.35 1.48; O -0.82 2.75 -1.33; O 2.15 -2.27 -0.84; O 0.16 0.69 -3.19; In -2.63 1.91 -0.49; O 0.12 1.62 2.97; In 1.84 -2.66 1.24", "trapped_electrons'_Kohn–Sham_level_eV": {"HSE06": -2.23, "DD-PBE0": -3.17, "HISS": -2.92, "HSE06, relaxed": -2.26}, "formation_energy_eV": {"r²SCAN": 3.37, "HSE06": 3.13, "DD-PBE0": 3.21, "HISS": 3.56, "HSE06, relaxed": 3.15}}], "level_(+2/0)_from_the_conduction_edge_eV": {"r²SCAN": 0.33, "HSE06": 0.1, "DD-PBE0": -0.31, "HISS": -0.22, "HSE06, relaxed": 0.06}, "that_level_with_the_lower_forms_one_hop_away_eV": {"r²SCAN": 0.72, "HSE06": 0.46, "DD-PBE0": 0.04, "HISS": 0.13, "HSE06, relaxed": 0.41}, "stable_charge_at_the_conduction_edge,_before_any_hop": {"r²SCAN": "+2", "HSE06": "+2", "DD-PBE0": "0", "HISS": "0", "HSE06, relaxed": "+2"}, "those_methods_agree_on_it": false, "levels_with_every_charge_at_the_chosen_site_eV": {"(+2/0)": {"r²SCAN": -0.43, "HSE06": -0.64, "DD-PBE0": -1.05, "HISS": -0.95, "HSE06, relaxed": -0.68}, "(+2/+1)": {"r²SCAN": -0.26, "HSE06": -0.42, "DD-PBE0": -0.84, "HISS": -0.76, "HSE06, relaxed": -0.46}, "(+1/0)": {"r²SCAN": -0.59, "HSE06": -0.86, "DD-PBE0": -1.26, "HISS": -1.15, "HSE06, relaxed": -0.9}}, "correlation_energy_U_there,_the_second_electron's_level_less_the_first's_eV": {"r²SCAN": -0.33, "HSE06": -0.44, "DD-PBE0": -0.42, "HISS": -0.38, "HSE06, relaxed": -0.45}, "repeats": [{"method": "Exact exchange with RPA correlation in our DFT code, on r²SCAN's orbitals, with a screening cutoff of 200 eV and at the same k-point and structures. The program warns of so coarse a mesh, but in one InGaZnO₄ cell a 2×2×2 one moved a level and two barriers by under 0.01 eV (about 1% of a barrier). The gap and the edge are G₀W₀'s, on r²SCAN, with a 2×2×2 mesh and a screening cutoff of 100 eV, and the images' correction is r²SCAN's.", "cell's_gap_eV": 2.93, "level_(+2/0)_from_the_conduction_edge_eV": -0.3}], "notes": ["At charge +2, a plain relaxation, as the O left it, took the vacancy to another site, and lower than its form at the chosen site settled, so it settled from there instead.", "At charge 0, the film doesn't go back once the defect is undone, but in r²SCAN stays 0.17 eV over where it began.", "In DD-PBE0 and HISS, the other charge is the stable one after that hop."], "note_on_the_runs": "A run of rough relaxations has up to four, with the time of all and the steps of the longest.", "run_times": ["rough r²SCAN relaxations of a search, in our DFT code, 49 runs (173 to 174 atoms): 93 to 3,289 s each on 4 vCPUs (AMD EPYC, Intel Xeon).", "relaxations with a learned potential, and not DFT, 2 runs (173 atoms): 5 to 8 s each on one shared H100.", "r²SCAN relaxation and single point, in our DFT code, 7 runs (173 to 174 atoms): 172 to 800 s each on 8 vCPUs (AMD EPYC, Intel Xeon).", "single points in HSE06, DD-PBE0, HISS, with the search for lower states, in our DFT code, 3 runs (173 to 174 atoms): 42 to 77 s each on one H100.", "HSE06 relaxation and single point, in our DFT code, 3 runs (173 to 174 atoms): 24 to 53 s each on one H100.", "single points in HSE06, DD-PBE0, HISS, with the search for lower states, in our DFT code, 2 runs (173 atoms): 1,495 to 1,510 s each on 16 vCPUs (Intel Xeon).", "HSE06 relaxation and single point, in our DFT code, 2 runs (173 atoms): 431 to 1,410 s each on 16 vCPUs (AMD EPYC, Intel Xeon).", "the molecule O₂ in each method, in our DFT code (2 atoms): 42 s on one H200.", "r²SCAN force constants by finite differences, in our DFT code (174 atoms): 210 s on 8 vCPUs (AMD EPYC).", "single point with r²SCAN, then GW, in our DFT code (174 atoms): 47 s on one H100.", "single point with r²SCAN, then the RPA, in our DFT code, 2 runs (173 atoms): 97 to 102 s each on one H100.", "single points in r²SCAN, HSE06, DD-PBE0, HISS, with the search for lower states, in our DFT code (174 atoms): 132 s on one H100.", "single points in HSE06, with the search for lower states, in our DFT code (174 atoms): 39 s on one H100."]}